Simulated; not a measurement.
{"formula": "V4Ru5Ge", "space_group": "P4/mmm", "property": "magnetic ground state among collinear orders", "method": {"name": "r²SCAN", "program": "dft", "known_error": "On metals of V to Ni other than oxides and halides in our tests, it told rightly whether a magnet has a net moment or is an antiferromagnet in 82 of 96, made strong magnets' net moments 14% too large on average, and gave moments to 13 of 22 that have no magnetic order. Its competing phases and elements may have used any of our builds. Put on one zero, their energies agreed within 0.13 meV per atom in nine of ten, but about one magnetic run in fifty ended in another state."}, "notes": ["The moments are spins alone, and a site's is that within a sphere whose radius is about 0.4 of its atom's shortest bond.", "A label such as V1 counts that element's sites, in the structure's order.", "The polarisation is averaged over about 0.1 eV.", "Moments that are too large can reverse the polarisation's sign, as they do in iron.", "In our tests r²SCAN made most magnetic metals' net moments too large, a few by over half. A weak moment can be several times too large, and even a large one may not be real."], "caution": "Some of these results are doubtful; see the notes after them.", "values": {"magnetic_order": "ferromagnetic", "kind_of_order_is_decided_in_this_method": false, "net_moment_μB_per_formula_unit": 3.38, "magnetisation_T": 0.29, "site_moments_μB": {"V1": 0.85, "V2": 1.0, "Ru1": -0.2, "Ru2": -0.16, "Ru3": -0.08}, "spin_polarisation_at_fermi_level_percent": 71, "list_of_orders": [{"order": "parallel spins", "energy_meV_per_magnetic_atom": 0}, {"order": "spins opposed in none of the V1–V2 pairs at 2.99 Å, none of the V1–V1 pairs at 3.00 Å and 1/5 of the V2–V2 pairs at 6.00 Å", "energy_meV_per_magnetic_atom": 0.7}, {"order": "spins opposed in half of the V1–V2 pairs at 2.99 Å, none of the V1–V1 pairs at 3.00 Å and 1/5 of the V2–V2 pairs at 6.00 Å", "energy_meV_per_magnetic_atom": 10.0}, {"order": "spins opposed in all of the V1–V2 pairs at 2.99 Å, 1/5 of the V1–V1 pairs at 3.00 Å and 1/5 of the V2–V2 pairs at 6.00 Å (0.5 to 0.9 μB on V)", "energy_meV_per_magnetic_atom": 13.2}]}, "structure": {"cell": {"a": 2.998, "c": 14.968}, "sites": [["V", "2g", 0, 0, 0.0997], ["V", "2g", 0, 0, 0.2995], ["Ru", "1c", 0.5, 0.5, 0], ["Ru", "2h", 0.5, 0.5, 0.1981], ["Ru", "2h", 0.5, 0.5, 0.4017], ["Ge", "1b", 0, 0, 0.5]], "relaxed_in": "r²SCAN", "starting_structure": "a calculated one from the Alexandria database"}, "ground_state": {"method": "r²SCAN", "program": "dft", "energy_above_hull_meV_per_atom": 59}, "notes_on_the_results": {"notes": ["By their coarse meshes of k-points, the list's energies can be several meV off.", "The magnetic order is undecided, since the lowest states are too close to rank with confidence. One of them has opposed spins and no net moment, and the values are for another.", "This is the lowest state found from 27 collinear starts. The list's distances and energies, per V, are from rougher runs with fewer k-points, on the structure relaxed from parallel spins. With the full k-points, and relaxed only where that promised a gain, the best other state lies 0.8 meV per V higher. The list leaves out further states, from +13.9 up."]}}